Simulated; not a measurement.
{"formula": "Y2MnAgC", "space_group": "P4/mmm", "property": "plasma frequency and Fermi velocity", "method": {"name": "r²SCAN", "program": "The DFT code and BoltzTraP2 26.3.1", "known_error": "In our tests on 28 metals, its plasma frequencies missed the measured ones by 13% in the median and were mostly too high, most of all in the magnets Fe and FeSn, at 1.7 and 2.6 times the measured."}, "notes": ["BoltzTraP2 interpolated the bands from 252 irreducible k-points. The sums over the Fermi surface are at 300 K, without spin–orbit coupling. The plasma frequency is Drude's, unscreened. All electrons are taken to have one mean free path λ, which isn't calculated. Correlations that make electrons heavier are left out.", "These are the figures of the magnetic order that is given, and can change much with that order.", "The remaining notes are on the crystal's structure and ground state.", "r²SCAN can give a metal moments that are too large, or that the real one lacks, and can choose the wrong order."], "structure": {"cell": {"a": 4.971, "c": 3.927}, "sites": [["Y", "2e", 0, 0.5, 0.5], ["Mn", "1a", 0, 0, 0], ["Ag", "1c", 0.5, 0.5, 0], ["C", "1b", 0, 0, 0.5]], "relaxed_in": "r²SCAN", "starting_structure": "a calculated one from the Alexandria database"}, "values": {"plasma_frequency_eV": 2.9, "rms_fermi_velocity_1e5_m_per_s": 4.2, "resistivity_times_mean_free_path_1e-16_ohm_m2": 25.6, "lowest_plasma_frequency_eV": 2.82, "highest_plasma_frequency_eV": 3.05, "resistivity_times_mean_free_path_along_best_axis_1e-16_ohm_m2": 24.3, "resistivity_times_mean_free_path_along_worst_axis_1e-16_ohm_m2": 26.4}, "ground_state": {"method": "r²SCAN", "program": "dft", "energy_above_hull_meV_per_atom": 0, "magnetic_order": "antiferromagnetic"}, "notes_on_the_results": {"notes": ["The plasma frequency is 2.82 eV in the ab plane and 3.05 along c, with a root mean square of 2.90. On their own k-mesh, these sums have 0.35 states per eV and atom at the Fermi level.", "The resistivity times λ is 26.4 × 10⁻¹⁶ Ω m² in the ab plane and 24.3 along c, with a harmonic mean of 25.6."]}, "run_times": {"this_property": ["r²SCAN single point with band energies, 5 runs (10 atoms, 490 k-points, spin-polarised): from 13 s (bands at 50 k-points) to 28 s (bands at 320 k-points) on 16 vCPUs (AMD EPYC), summing to 1.9 min.", "BoltzTraP2, band interpolation and Boltzmann transport, 3 runs (10 atoms, 12 bands): from 4 s (50 irreducible k-points) to 4 s (252 irreducible k-points) on 4 vCPUs (AMD EPYC), summing to 12 s.", "Together these used 32 vCPU-minutes."]}}